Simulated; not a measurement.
{"formula": "BaRhBiSb", "space_group": "Cmcm", "property": "optical response and colour of a metal", "method": {"name": "r²SCAN+rVV10", "program": "dft", "known_error": "In our tests on 21 metals, its reflectance near 633 nm missed the measured one by 4 percentage points in the median, but by 19 to 28 in copper, TiN and AuAl₂, and in an earlier test by 38 in VN."}, "notes": ["The spectrum is that of independent particles, without local fields or spin–orbit coupling. The free electrons' damping isn't calculated, but taken as 0.1 eV. The transitions between bands are smeared by 0.1 eV, and their lifetimes, which would smooth peaks and dips, are left out.", "A reflectance is a flat surface's at normal incidence, and the colour is that of its mirror reflection in daylight. They and ε are means over polarisations. The film is free-standing and has that mean ε, and the sunlight is AM1.5G. The sphere is far smaller than the wavelength, and a value for a range is a mean over photon energy.", "The lowest plasmon is taken as the first energy at which ε₁ rises through zero with an ε₂ under 2, or under 5 if that zero is sharp. The strongest peak of energy loss can lie far higher. Over 8 eV ε₁ often grazes zero, so the plasmon can be many eV wide, and another zero could have counted. Its energy hasn't been tested against measurement."], "structure": {"cell": {"a": 4.87, "b": 18.944, "c": 4.887}, "sites": [["Ba", "4c", 0, 0.1098, 0.25], ["Rh", "4c", 0, 0.3059, 0.25], ["Bi", "4c", 0, 0.4486, 0.25], ["Sb", "4c", 0, 0.7494, 0.25]], "relaxed_in": "r²SCAN+rVV10", "starting_structure": "a calculated one from the Open Quantum Materials Database"}, "values": {"unscreened_plasma_energy_of_free_electrons_eV": 3.66, "least_unscreened_plasma_energy_over_polarisations_eV": 2.74, "polarisation_of_plasmon_and_onset": "along a", "lowest_plasmon_eV": 11.77, "interband_onset_eV": null, "reflectance_percent": {"450 nm": 41, "550 nm": 48, "633 nm": 46, "650 nm": 46}, "permittivity_at_633_nm": {"ε1": 1.3, "ε2": 16}, "interband_ε2": {"0.5 eV": 38, "0.75 eV": 35, "1 eV": 23, "1.25 eV": 18, "1.5 eV": 15, "2 eV": 15, "3 eV": 7.4, "5 eV": 9.4}, "colour_CIELAB": {"L*": 74, "a*": -5, "b*": 7, "C*": 8}, "sunlight_absorbed_by_an_opaque_piece_percent": 48, "daylight_through_a_10_nm_film_percent": 31, "width_of_hyperbolic_range_eV": 0.0, "absorption_of_a_small_sphere_in_water_um2_per_um3": {"400 to 700 nm": 20, "700 to 1350 nm": 9.0}, "mean_interband_ε2_from_800_to_2500_nm": 25}, "ground_state": {"method": "r²SCAN+rVV10", "program": "dft", "energy_above_hull_meV_per_atom": 5, "magnetic_order": "none"}, "notes_on_the_results": {"notes": ["The free electrons' plasma energy is 3.66 eV (4.5 along a, 2.7 along b and 3.5 along c). The plasmon is given for light polarised along a, where the crystal conducts best. That polarisation's ε₁ first rises through zero at 1.75 eV, but with an ε₂ of 7.7 that is too damped to count as a plasmon. The lowest zero that is sharp, or has little loss, is the plasmon at 11.77 eV.", "Up to 8 eV, the mean ε₂ of the transitions between bands has a local peak of 9.6 at 4.9 eV. For light polarised along a, the ε₂ of the transitions between bands is already over 1 at 0.3 eV, the lowest energy that is looked at, so no onset is given. A clear window, in which it stays under 1 just above the plasmon, is looked for only where the plasmon lies under 5 eV.", "At 633 nm, by axis, ε is 1.6 + 7.3i along a, −2.9 + 22i along b and 5.4 + 17i along c. Depending on the polarisation, it reflects 33% along a, 58% along b and 47% along c, a contrast of 25 points.", "The absorption of a small sphere of it in water has no strong, clear peak between 0.5 and 5 eV, but rises to 51 μm² per μm³ by 5 eV. The sphere's plasmon needs ε₁ near −3.5 and a small ε₂.", "From 1.83 eV to 3.80 eV, ε₁ is negative for one polarisation and positive for another, and that is the widest of several such stretches. But to count as hyperbolic it has to be larger in size than ε₂ in both, and no such range is 0.05 eV wide. Within that stretch it comes nearest at 2.84 eV, where ε is 4.5 + 6.1i along a, −4.8 + 8.7i along b and 0.64 + 8.0i along c."]}, "run_times": {"this_property": ["r²SCAN+rVV10 single point with independent-particle optics (8 atoms, 270 k-points, 135-point k-mesh for the optics, 140 bands, k·p interpolation between the k-points): 97 s on 4 vCPUs (Intel Xeon)."]}}